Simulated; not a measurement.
{"formula": "PmCuMgSe3", "space_group": "P2_1/m", "property": "band gap", "method": {"name": "HSE06, without phonons or spin–orbit coupling", "program": "our DFT code", "known_error": "In our tests on 80 compounds of Cu or Ag, HSE06 missed the measured gap by 0.35 eV on average, and was usually too narrow."}, "notes": ["Real 4f levels can lie within the gap, and absorb light below it.", "Coordinates of k are in the reciprocal axes of the conventional cell.", "The remaining notes are on the crystal's structure and ground state.", "Pm is calculated as trivalent, with its 4f electrons held in the core, so their moment and levels are left out. Its PAW file is pslibrary's, regenerated with an added f projector that was set by agreement with VASP."], "values": {"band_gap_eV": 1.46, "gap_type": "indirect", "valence_top_at": "Γ", "conduction_bottom_at": "zone-boundary point k = (0, 0, 0.5)", "least_direct_gap_eV": 1.5, "least_direct_gap_at": "zone-boundary point k = (0, 0, 0.5)"}, "structure": {"cell": {"a": 7.968, "b": 3.934, "c": 8.696, "beta": 102.66}, "sites": [["Pm", "2e", 0.1853, 0.25, 0.2441], ["Cu", "2e", 0.0753, 0.25, 0.5766], ["Mg", "2e", 0.6609, 0.25, 0.1571], ["Se", "2e", 0.098, 0.25, 0.8633], ["Se", "2e", 0.5756, 0.25, 0.8435], ["Se", "2e", 0.7558, 0.25, 0.4828]], "relaxed_in": "r²SCAN", "starting_structure": "a calculated one from the Alexandria database"}, "ground_state": {"method": "r²SCAN", "program": "our DFT code", "energy_above_hull_meV_per_atom": 13, "band_gap_eV": 0.88, "magnetic_order_without_4f_moments": "none"}, "repeats": [{"of": "relaxation and ground state", "report": ["VASP relaxed PmCuMgSe₃ again in r²SCAN, from our DFT code's structure but with its own starting spins, with VASP's own PAW files and energies of the elements. Our DFT code's values are in brackets.", "It has space group P2_1/m, with a = 7.962 Å (7.968 Å), b = 3.932 Å (3.934 Å), c = 8.689 Å (8.696 Å), β = 102.68° (102.66°), and no atom shifted by more than 0.003 Å within the cell.", "Formation energy: −1.450 eV per atom (−1.447).", "Volume: 22.12 Å³ per atom (22.17).", "Gap in HSE06: 1.40 eV (1.46).", "Gap in r²SCAN: 0.88 eV (0.88).", "For the gap, VASP ran HSE06 on a coarse k-mesh. Its gap is corrected by the change in our DFT code's from that mesh to the ground state's, which is under 0.01 eV.", "VASP holds the 4f electrons of Pm in the core too. The f projector that our DFT code uses there was set by agreement with VASP, so this repeat isn't wholly independent."], "run_times": {"this_calculation": ["The learned potential PET-OMat, finite-difference Hessian to precondition DFT's relaxation (12 atoms): 11 s on 4 vCPUs (AMD EPYC).", "Our DFT code, HSE06 single point with band energies (12 atoms, 8 k-points, bands at 2 k-points): 43 s on 16 vCPUs (Intel Xeon)."]}}], "run_times": {"this_property": ["Our DFT code, HSE06 single point with band energies (12 atoms, 70 k-points, bands at 2 k-points): 3.0 min on 16 vCPUs (Intel Xeon)."]}}